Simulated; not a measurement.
{"formula": "K3Os(SO2)(CN)4·H2O", "space_group": "P-1", "property": "band gap under pressure", "method": {"name": "r²SCAN+rVV10, from cells of slightly less and more volume with the shape and atoms relaxed, at 0 K", "program": "dft", "known_error": "In our tests of r²SCAN on nine mostly stiff crystals without moments, the gap's dE/d ln V was on average 1.0 eV from the measured one and its dE/dP 7 meV per GPa, though a soft crystal's error per GPa can be many times that."}, "notes": ["The slopes leave out spin–orbit coupling, which can change them.", "The remaining notes are on the crystal's structure and ground state.", "The gap in r²SCAN+rVV10 is typically 20 to 30% too narrow, by our tests."], "structure": {"cell": {"a": 7.863, "b": 8.732, "c": 8.913, "alpha": 84.56, "beta": 64.25, "gamma": 82.69}, "sites": [["K", "2i", -0.0001, 0.2478, 0.0831], ["K", "2i", 0.2213, 0.3813, 0.5702], ["K", "2i", 0.239, 0.8551, 0.4392], ["Os", "2i", 0.4932, 0.3411, 0.0587], ["C", "2i", 0.2888, 0.2208, 0.2342], ["C", "2i", 0.3195, 0.8476, 0.0013], ["C", "2i", 0.4159, 0.6301, 0.7637], ["C", "2i", 0.4146, 0.2834, 0.885], ["O", "2i", 0.081, 0.5349, 0.1237], ["O", "2i", 0.1706, 0.0439, 0.6894], ["O", "2i", 0.1898, 0.5912, 0.3275], ["N", "2i", 0.1576, 0.1656, 0.3378], ["N", "2i", 0.1956, 0.9459, 0.0443], ["N", "2i", 0.3602, 0.6337, 0.6611], ["N", "2i", 0.3749, 0.237, 0.7868], ["H", "2i", 0.0424, 0.0517, 0.7794], ["H", "2i", 0.2488, 0.0811, 0.7355], ["S", "2i", 0.2511, 0.5435, 0.1542]], "relaxed_in": "r²SCAN+rVV10", "starting_structure": "a measured one from the Crystallography Open Database"}, "values": {"gap_slope_with_pressure_meV_per_GPa": 38.9, "gap_slope_with_log_volume_eV": -1.18, "least_direct_gap_slope_with_log_volume_eV": -1.18, "hydrostatic_bulk_modulus_GPa": 30.4}, "ground_state": {"method": "r²SCAN+rVV10", "program": "dft", "energy_above_hull_meV_per_atom": 159, "band_gap_eV": 2.64, "band_gap_with_spin_orbit_eV": 2.57, "magnetic_order": "none"}, "notes_on_the_results": {"notes": ["With 2% less and more volume (steps of 0.02 in ln V), and the shape and atoms relaxed, the pressure changes by +0.64 and −0.58 GPa, which is a bulk modulus of 30.4 GPa. Each 1% of volume changes a by 0.29%, b by 0.40% and c by 0.31%, and the angles too.", "The r²SCAN+rVV10 gap changes by +24 meV when squeezed and by −23 meV when stretched, so dE/d ln V is −1.18 eV and dE/dP is 38.9 meV per GPa.", "The gap stays direct, so the least direct gap has nearly the same slope."]}, "run_times": {"this_property": ["r²SCAN+rVV10 relaxation in a fixed cell, 11 runs (36 atoms, 80 k-points): from 28 s (4 steps) to 83 s (7 steps) on 16 vCPUs, summing to 10 min.", "r²SCAN+rVV10 single point with band energies, 3 runs (36 atoms, 3×3×3 k-mesh): from 11 s (bands at 52 k-points) to 23 s (bands at 53 k-points) on 16 vCPUs, summing to 50 s.", "Together these used 3.0 vCPU-hours."]}}